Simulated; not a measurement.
{"formula": "Li3PdGa3O8", "space_group": "R-3m", "property": "spin–orbit splittings at the band edges", "method": {"name": "r²SCAN with spin–orbit coupling", "program": "dft", "known_error": "In our tests on 11 semiconductors with no atom heavier than tellurium, r²SCAN's split-off energies were typically 5% under the measured ones (in Carrier and Wei, arXiv:cond-mat/0403409), while its gaps are usually too narrow, and its spin splittings have had only one test against measurement (Sakano et al., arXiv:1205.3005)."}, "notes": ["The bands, and so the gap, were made self-consistent with spin–orbit coupling, with no atom moved.", "The crystal has an inversion, which with time reversal keeps every level twofold, so no band's spins are split.", "Coordinates of k are in the reciprocal axes of the conventional cell.", "The remaining notes are on the crystal's structure and ground state.", "In our tests on compounds of Rh, Ir, Pd, Pt or Au with oxygen or a halogen, the gap in r²SCAN was typically 30 to 50% narrower than HSE06's, which may itself be too wide."], "values": {"r²SCAN_gap_without_the_coupling_eV": 2.36, "r²SCAN_gap_with_the_coupling_eV": 2.34, "valence_top_at": "Γ", "conduction_bottom_at": "zone-boundary point k = (0, 0.5, 1)", "valence_split_off_energy_eV": 0.072, "valence_spin_splitting_meV": 0, "valence_spin_splitting_coefficient_α_eV_Å": 0, "conduction_spin_splitting_meV": 0, "conduction_spin_splitting_coefficient_α_eV_Å": 0}, "structure": {"cell": {"a": 5.877, "c": 14.457}, "sites": [["Li", "9d", 0.5, 0, 0.5], ["Pd", "3a", 0, 0, 0], ["Ga", "9e", 0.5, 0, 0], ["O", "6c", 0, 0, 0.2589], ["O", "18h", 0.1658, 0.8342, 0.0728]], "relaxed_in": "r²SCAN", "starting_structure": "a guess, made by putting other elements into a known structure and scaling its cell"}, "ground_state": {"method": "r²SCAN", "program": "dft", "energy_above_hull_meV_per_atom": 45, "magnetic_order": "none"}, "notes_on_the_results": {"notes": ["Without the coupling, the valence edge at Γ has three levels within 38 meV. With it, the second pair of levels there lies 77 meV lower than the first, and the third 83 meV lower. That fits one threefold level which the crystal field has split, with a split-off energy of 72 meV, though the levels' orbitals weren't examined. The coupling has the reverse of its sign in p orbitals, so papers often give this energy a minus sign.", "Without the coupling, the conduction edge isn't a threefold level that lies clear of the other bands, so it gets no split-off energy."]}, "run_times": {"this_property": ["r²SCAN+SOC single point with band energies (15 atoms, 4×4×4 k-mesh, with a search for the band edges over many further k-points): 10 s on 16 vCPUs (AMD EPYC)."]}}